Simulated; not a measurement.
{"material": "amorphous Hf₆₀Ba₂₇Zr₇Si₆ oxide", "family": "amorphous high-κ oxides", "design": {"base": "Hf", "second": "Si", "second_percent": 6, "third": "Ba", "third_percent": 27, "fourth": "Zr", "fourth_percent": 7, "nitrogen": 0}, "nominal_atomic_percent": {"Ba": 9.89, "Hf": 21.98, "O": 63.37, "Si": 2.2, "Zr": 2.56}, "method": "One cell of this glass, which learned potentials quenched from the melt and DFT then relaxed. One cell's values scatter about the glass's. Springs kept the hot anions from pairing. So fast a quench leaves more disorder than a real glass has, and the composition may really crystallise or unmix. VASP then calculated the cells in r²SCAN+rVV10 at one k-point, without spin. A cell counts as relaxed if no force is over 0.15 eV/Å. A learned potential proposes how the ions follow a strain or a field, and directions in which it slides are pinned. That can leave one cell's modulus a fifth too high. The moduli are Voigt's averages, an upper bound. Neighbours are counted within 1.32 times the cation's usual distance to its three nearest anions, and their means are over the cations. The mean bond length averages each kind of bond's median. The formation energy is from the elements' crystals and molecules, whose runs had their own cutoff and k-meshes, with no correction. The electrons' responses are plain r²SCAN's. The spectrum is of independent electrons on a finer mesh, with the empty bands raised by HSE06's shift. Tauc's line is fitted where α is 30,000 to 200,000 per cm, and no gap is given where it ends well below the cells' lowest transitions. The index is at 633 nm, from ε∞ in a finite field, with that spectrum's dispersion.", "check_against_measurements": {"summary": "Against measurements on dense films and bulk glasses of oxides and oxynitrides, this method's mean error, and its root-mean-square error in a change, were: density 1% low and 5% (45 cases); Young's modulus 18% low and 21% (29 cases); index 1% high and 3% (34 cases); dielectric constant κ 3% low and 37% (76 cases); Tauc gap 13% low and 23% (31 cases, and 1 with no value). Over amorphous materials of all sorts, they were 1% high and 2% for 50 bond lengths, and 1% high and 13% for 53 coordination numbers. No formation energy or thermal conductivity was compared.", "properties": {"density": {"bar": "met", "least_change_taken_as_resolved": "12%"}, "Young's modulus": {"bar": "missed, with an error in a change of 21% (23% among films), against a bar of 11% and 64% for predicting no change", "least_change_taken_as_resolved": "26%"}, "refractive index": {"bar": "missed, with an error in a change of 4.1% among films, against a bar of 3.5% and 19% for predicting no change", "least_change_taken_as_resolved": "7%"}, "dielectric constant κ": {"bar": "missed, with an error in a change of 37% (45% among films), against a bar of 15% and 90% for predicting no change", "least_change_taken_as_resolved": "57%"}, "Tauc gap": {"bar": "missed, with an error in a change of 23%, against a bar of 9% and 39% for predicting no change", "least_change_taken_as_resolved": "26%"}, "mean bond length": {"bar": "missed, with an error in a change of 2.7% among films, against a bar of 2% and 22% for predicting no change", "least_change_taken_as_resolved": "4%"}, "mean coordination number": {"bar": "missed, with an error in a change of 13% (15% among films), against a bar of 10% and 69% for predicting no change", "least_change_taken_as_resolved": "17%"}}}, "atoms_in_the_cell": {"Ba": 10, "Hf": 22, "O": 64, "Si": 2, "Zr": 3}, "density_g_per_cm3": 7.421, "youngs_modulus_gpa": 90.318, "mean_coordination": 6.351, "mean_bond_length_angstrom": 2.333, "formation_energy_ev_per_atom": -3.586, "static_dielectric_constant": 17.013, "refractive_index": 1.967, "tauc_gap_ev": 5.435, "bulk_modulus_gpa": 76.477, "shear_modulus_gpa": 34.653, "electronic_dielectric_constant": 3.763, "hse06_gap_between_levels_at_gamma_ev": 4.435, "failures": [], "structure_from_the_learned_potential": {"cubic_cell_side_angstrom": 11.471, "positions_angstrom": {"Ba": [[4.97, 10.178, 7.141], [2.085, 4.568, 3.681], [9.232, 6.017, 10.567], [1.914, 0.071, 10.686], [4.797, 9.698, 2.62], [3.839, 2.644, 7.902], [0.042, 8.862, 8.988], [7.5, 0.521, 4.027], [5.628, 6.79, 5.111], [7.786, 3.658, 7.268]], "Hf": [[6.478, 3.685, 10.929], [5.594, 3.333, 2.678], [1.895, 8.169, 4.623], [0.032, 2.374, 8.856], [8.216, 7.553, 7.397], [8.732, 0.257, 7.688], [0.121, 5.477, 7.153], [11.399, 2.376, 1.325], [1.154, 7.112, 1.003], [8.224, 9.528, 10.88], [10.722, 2.367, 5.33], [1.626, 5.503, 10.015], [11.127, 9.758, 1.625], [8.831, 3.799, 2.342], [8.806, 7.909, 2.653], [3.758, 8.641, 10.645], [5.348, 5.953, 9.137], [1.294, 0.087, 6.843], [5.426, 0.515, 0.279], [1.207, 0.345, 3.497], [3.063, 3.253, 11.325], [9.715, 5.724, 4.829]], "O": [[6.842, 8.536, 6.483], [9.49, 9.892, 3.088], [1.919, 2.312, 1.157], [4.426, 5.541, 7.296], [8.053, 7.821, 0.703], [9.672, 7.843, 4.632], [2.434, 0.955, 5.162], [4.127, 2.673, 3.996], [5.008, 7.923, 9.289], [6.849, 1.671, 10.914], [9.096, 1.486, 5.941], [6.827, 10.518, 0.398], [0.736, 9.735, 3.551], [6.909, 0.52, 7.319], [2.956, 0.276, 7.73], [0.226, 6.121, 5.19], [3.541, 9.069, 4.697], [9.22, 1.948, 1.411], [10.312, 4.13, 6.462], [1.337, 9.098, 0.757], [2.062, 4.426, 6.586], [5.925, 3.852, 9.048], [8.558, 11.283, 9.706], [11.004, 1.865, 10.843], [10.055, 9.922, 11.452], [2.915, 6.658, 5.559], [5.664, 1.268, 2.079], [8.521, 8.442, 9.234], [1.874, 6.459, 8.05], [0.022, 4.497, 8.98], [7.3, 3.012, 3.625], [9.415, 10.061, 6.682], [6.803, 7.826, 3.004], [4.822, 3.587, 0.778], [8.108, 5.942, 5.916], [6.24, 5.784, 10.958], [7.158, 4.388, 1.393], [0.179, 0.201, 8.508], [5.166, 5.343, 2.923], [2.508, 9.444, 9.406], [0.379, 2.247, 3.502], [0.82, 9.401, 6.151], [11.296, 0.231, 5.087], [1.748, 4.892, 0.468], [0.217, 0.252, 1.724], [3.139, 0.338, 2.919], [0.589, 2.106, 6.871], [8.865, 5.886, 2.965], [1.917, 7.091, 2.898], [1.834, 2.748, 9.692], [5.073, 0.253, 4.822], [2.597, 7.078, 10.984], [10.633, 4.182, 1.477], [0.134, 6.754, 10.672], [4.788, 7.761, 0.943], [10.738, 7.725, 1.783], [9.816, 3.771, 4.116], [7.196, 6.149, 8.357], [9.449, 2.011, 8.65], [8.459, 3.601, 10.534], [3.559, 4.792, 9.833], [4.098, 1.616, 10.629], [10.269, 6.894, 7.549], [4.106, 10.435, 0.148]], "Si": [[2.885, 5.782, 6.905], [3.829, 1.061, 4.241]], "Zr": [[6.124, 6.52, 1.474], [8.902, 1.63, 10.737], [10.491, 9.67, 5.067]]}}, "structure_relaxed_by_dft": {"cubic_cell_side_angstrom": 11.419, "positions_angstrom": {"Ba": [[4.854, 10.136, 7.089], [2.112, 4.541, 3.589], [9.13, 5.982, 10.325], [1.927, 0.105, 10.63], [4.692, 9.604, 2.605], [3.892, 2.627, 7.936], [0.088, 8.78, 9.017], [7.575, 0.474, 3.711], [5.561, 6.797, 5.093], [7.634, 3.628, 6.996]], "Hf": [[6.491, 3.681, 10.924], [5.579, 3.344, 2.725], [1.84, 8.077, 4.627], [11.372, 2.384, 8.853], [8.195, 7.608, 7.272], [8.611, 0.297, 7.667], [0.111, 5.472, 7.086], [11.37, 2.306, 1.38], [1.184, 7.015, 0.964], [8.206, 9.476, 10.832], [10.653, 2.352, 5.297], [1.578, 5.36, 9.939], [11.137, 9.678, 1.614], [8.811, 3.803, 2.271], [8.781, 7.873, 2.606], [3.704, 8.59, 10.539], [5.372, 5.925, 9.074], [1.246, 0.094, 6.872], [5.417, 0.531, 0.266], [1.229, 0.291, 3.537], [3.09, 3.304, 11.327], [9.674, 5.698, 4.767]], "O": [[6.776, 8.569, 6.395], [9.469, 9.84, 3.044], [1.931, 2.353, 1.192], [4.426, 5.426, 7.251], [8.045, 7.784, 0.663], [9.573, 7.82, 4.631], [2.481, 0.831, 5.195], [4.13, 2.64, 4.051], [4.979, 7.891, 9.202], [6.803, 1.663, 10.779], [9.014, 1.475, 5.919], [6.891, 10.551, 0.479], [0.736, 9.656, 3.567], [6.772, 0.601, 7.424], [2.875, 0.363, 7.813], [0.244, 6.18, 5.132], [3.496, 9.001, 4.734], [9.202, 1.847, 1.521], [10.233, 4.16, 6.356], [1.392, 9.04, 0.71], [2.02, 4.352, 6.533], [6.025, 3.859, 9.015], [8.526, 11.218, 9.669], [10.963, 1.812, 10.829], [10.044, 9.862, 11.391], [2.914, 6.583, 5.536], [5.66, 1.317, 2.053], [8.465, 8.432, 9.153], [1.874, 6.355, 8.022], [11.302, 4.488, 8.879], [7.293, 3.026, 3.638], [9.293, 10.004, 6.682], [6.756, 7.781, 2.941], [4.842, 3.592, 0.805], [8.044, 5.956, 5.814], [6.274, 5.778, 10.89], [7.064, 4.422, 1.466], [0.122, 0.216, 8.526], [5.044, 5.327, 2.945], [2.52, 9.465, 9.268], [0.417, 2.196, 3.525], [0.776, 9.357, 6.18], [11.23, 0.224, 5.097], [1.865, 4.964, 0.56], [0.295, 0.21, 1.734], [3.147, 0.342, 2.903], [0.525, 2.097, 6.876], [8.864, 5.858, 2.9], [1.939, 7.072, 2.88], [1.741, 3.0, 9.722], [5.136, 0.198, 4.742], [2.48, 7.064, 10.742], [10.659, 4.129, 1.493], [0.083, 6.566, 10.665], [4.667, 7.674, 0.896], [10.732, 7.667, 1.786], [9.774, 3.729, 4.046], [7.18, 6.174, 8.235], [9.329, 2.069, 8.674], [8.499, 3.563, 10.835], [3.616, 4.789, 9.833], [4.057, 1.651, 10.583], [10.227, 6.909, 7.483], [4.148, 10.378, 0.082]], "Si": [[2.882, 5.681, 6.863], [3.859, 1.017, 4.246]], "Zr": [[6.05, 6.471, 1.467], [8.866, 1.554, 10.772], [10.418, 9.62, 5.09]]}}, "run_times": ["melt and quench on the learned potential PET-MAD-S 1.6 (with VASP's single points, to correct its pressure), 6 runs (98 to 101 atoms): 10,487 to 12,619 s each on 4 vCPUs (AMD EPYC).", "r²SCAN+rVV10 relaxation in VASP, 6 runs (98 to 101 atoms): 521 to 2,295 s each on 16 vCPUs (AMD EPYC).", "r²SCAN response to a field in VASP, 4 runs (98 to 101 atoms): 1,405 to 2,961 s each on 16 vCPUs (AMD EPYC, Intel Xeon).", "r²SCAN+rVV10 force constants in VASP, 4 runs (98 to 101 atoms): 610 to 1,290 s each on 16 vCPUs (AMD EPYC, Intel Xeon).", "r²SCAN+rVV10 elastic constants in VASP, 6 runs (98 to 101 atoms): 1,413 to 4,052 s each on 16 vCPUs (AMD EPYC).", "HSE06 levels in VASP, 4 runs (98 to 101 atoms): 264 to 568 s each on 16 vCPUs (AMD EPYC).", "r²SCAN optical spectrum in VASP, 4 runs (98 to 101 atoms): 982 to 1,692 s each on 16 vCPUs (AMD EPYC)."]}